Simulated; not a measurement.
{"formula": "Hf3ZrO8", "space_group": "P1", "property": "infrared spectrum", "method": {"name": "r²SCAN, from the harmonic vibrations at Γ and the Born charges", "program": "dft", "known_error": "In our tests of r²SCAN on 200 measured infrared and Raman lines of 41 crystals, half of the frequencies were within 1.6% and nine in ten within 7%, soft ones worst, but no intensity was compared with a measurement."}, "notes": ["By symmetry, the optical modes are 33A, seen in both Raman and infrared spectra.", "The values leave out spin–orbit coupling.", "The remaining notes are on the crystal's structure and ground state.", "The gap in r²SCAN is typically 20 to 30% too narrow, by our tests."], "caution": "Some of these results are doubtful; see the notes after them.", "structure": {"cell": {"a": 5.041, "b": 5.069, "c": 5.256, "alpha": 90.09, "beta": 90.01, "gamma": 90.15}, "sites": [["Hf", "1a", 0, 0, 0], ["Hf", "1a", 0, 0.5007, 0.4353], ["Hf", "1a", 0.5346, 0.5004, 0.9356], ["Zr", "1a", 0.5329, 0.0008, 0.4989], ["O", "1a", 0.1954, 0.1417, 0.3358], ["O", "1a", 0.2008, 0.6429, 0.1035], ["O", "1a", 0.3369, 0.1406, 0.8374], ["O", "1a", 0.3373, 0.6371, 0.6027], ["O", "1a", 0.7301, 0.2514, 0.1981], ["O", "1a", 0.7312, 0.7498, 0.2353], ["O", "1a", 0.8069, 0.2504, 0.7001], ["O", "1a", 0.8076, 0.7491, 0.7367]], "relaxed_in": "r²SCAN", "starting_structure": "an ordered model of a disordered alloy, made by putting other elements into a structure from the Materials Project or the Crystallography Open Database and relaxing it with the learned potential PET-OMat"}, "values": {"infrared_active_lines": 33, "strongest_line_cm-1": 393, "its_intensity_km_per_mol": 2238, "total_intensity_km_per_mol": 13081, "highest_polar_longitudinal_frequency_cm-1": 790, "lines": [{"frequency_cm-1": 123, "symmetry": "A", "relative_intensity": 4, "raman_active": true, "kinetic_energy": "Hf 63%, O 32%"}, {"frequency_cm-1": 128, "symmetry": "A", "relative_intensity": 1, "raman_active": true, "kinetic_energy": "Hf 88%"}, {"frequency_cm-1": 138, "symmetry": "A", "relative_intensity": 1, "raman_active": true, "kinetic_energy": "Hf 83%"}, {"frequency_cm-1": 144, "symmetry": "A", "relative_intensity": 0, "raman_active": true, "kinetic_energy": "Hf 85%"}, {"frequency_cm-1": 154, "symmetry": "A", "relative_intensity": 4, "raman_active": true, "kinetic_energy": "Hf 65%, O 18%, Zr 16%"}, {"frequency_cm-1": 164, "symmetry": "A", "relative_intensity": 7, "raman_active": true, "kinetic_energy": "Hf 45%, Zr 30%, O 24%"}, {"frequency_cm-1": 166, "symmetry": "A", "relative_intensity": 6, "raman_active": true, "kinetic_energy": "Hf 57%, Zr 23%, O 21%"}, {"frequency_cm-1": 228, "symmetry": "A", "relative_intensity": 72, "raman_active": true, "kinetic_energy": "O 84%"}, {"frequency_cm-1": 252, "symmetry": "A", "relative_intensity": 14, "raman_active": true, "kinetic_energy": "O 47%, Hf 31%, Zr 22%"}, {"frequency_cm-1": 262, "symmetry": "A", "relative_intensity": 25, "raman_active": true, "kinetic_energy": "Hf 49%, O 35%, Zr 17%"}, {"frequency_cm-1": 279, "symmetry": "A", "relative_intensity": 6, "raman_active": true, "kinetic_energy": "O 45%, Zr 30%, Hf 25%"}, {"frequency_cm-1": 282, "symmetry": "A", "relative_intensity": 39, "raman_active": true, "kinetic_energy": "O 46%, Zr 34%, Hf 19%"}, {"frequency_cm-1": 308, "symmetry": "A", "relative_intensity": 2, "raman_active": true, "kinetic_energy": "O 92%"}, {"frequency_cm-1": 312, "symmetry": "A", "relative_intensity": 27, "raman_active": true, "kinetic_energy": "O 81%"}, {"frequency_cm-1": 323, "symmetry": "A", "relative_intensity": 10, "raman_active": true, "kinetic_energy": "O 92%"}, {"frequency_cm-1": 328, "symmetry": "A", "relative_intensity": 4, "raman_active": true, "kinetic_energy": "O 77%", "motion": "stretches Hf–O"}, {"frequency_cm-1": 338, "symmetry": "A", "relative_intensity": 67, "raman_active": true, "kinetic_energy": "O 76%"}, {"frequency_cm-1": 373, "symmetry": "A", "relative_intensity": 4, "raman_active": true, "kinetic_energy": "O 99%", "motion": "stretches Hf–O"}, {"frequency_cm-1": 381, "symmetry": "A", "relative_intensity": 99, "raman_active": true, "kinetic_energy": "O 88%", "motion": "stretches Hf–O"}, {"frequency_cm-1": 393, "symmetry": "A", "relative_intensity": 100, "raman_active": true, "kinetic_energy": "O 89%", "motion": "stretches Hf–O"}, {"frequency_cm-1": 406, "symmetry": "A", "relative_intensity": 3, "raman_active": true, "kinetic_energy": "O 98%"}, {"frequency_cm-1": 457, "symmetry": "A", "relative_intensity": 44, "raman_active": true, "kinetic_energy": "O 96%", "motion": "stretches Hf–O"}, {"frequency_cm-1": 480, "symmetry": "A", "relative_intensity": 3, "raman_active": true, "kinetic_energy": "O 100%"}, {"frequency_cm-1": 484, "symmetry": "A", "relative_intensity": 2, "raman_active": true, "kinetic_energy": "O 100%", "motion": "stretches Hf–O"}, {"frequency_cm-1": 526, "symmetry": "A", "relative_intensity": 14, "raman_active": true, "kinetic_energy": "O 99%"}, {"frequency_cm-1": 550, "symmetry": "A", "relative_intensity": 2, "raman_active": true, "kinetic_energy": "O 99%", "motion": "stretches Hf–O"}, {"frequency_cm-1": 580, "symmetry": "A", "relative_intensity": 0, "raman_active": true, "kinetic_energy": "O 99%", "motion": "stretches Hf–O"}, {"frequency_cm-1": 591, "symmetry": "A", "relative_intensity": 3, "raman_active": true, "kinetic_energy": "O 99%", "motion": "stretches Hf–O"}, {"frequency_cm-1": 632, "symmetry": "A", "relative_intensity": 5, "raman_active": true, "kinetic_energy": "O 99%", "motion": "stretches Hf–O"}, {"frequency_cm-1": 654, "symmetry": "A", "relative_intensity": 0, "raman_active": true, "kinetic_energy": "O 99%", "motion": "stretches Hf–O"}, {"frequency_cm-1": 678, "symmetry": "A", "relative_intensity": 0, "raman_active": true, "kinetic_energy": "O 100%", "motion": "stretches Hf–O"}, {"frequency_cm-1": 694, "symmetry": "A", "relative_intensity": 1, "raman_active": true, "kinetic_energy": "O 100%", "motion": "stretches Hf–O"}, {"frequency_cm-1": 737, "symmetry": "A", "relative_intensity": 14, "raman_active": true, "kinetic_energy": "O 99%", "motion": "stretches Hf–O"}]}, "ground_state": {"method": "r²SCAN", "program": "dft", "energy_above_hull_meV_per_atom": 20, "magnetic_order": "none"}, "notes_on_the_results": {"notes": ["The second strongest line, at 381 cm⁻¹, is 99% as strong as the strongest, so a small error could make them change places.", "The Born charges, as means over directions and each element's atoms, are 5.23 for Hf, 5.30 for Zr and −2.63 for O.", "The lines are at their harmonic, transverse frequencies. Stability away from Γ wasn't calculated. Intensities are areas, averaged over directions and for a mole of the formula as it's written. A relative one has the largest as 100. Only the main shares of the kinetic energy are given. A line with no motion named may still stretch bonds."]}, "run_times": {"this_property": ["r²SCAN DFPT Γ-point phonons, permittivity and Born charges with their ground state (12 atoms, 90 k-points, 90-point k-mesh for the density and further k-points of its own for the field's response): 76 s on 16 vCPUs (Intel Xeon)."]}}